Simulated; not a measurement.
{"formula": "YCrS3", "space_group": "Pnma", "property": "surface energy and band edges", "of": {"face": "(0 1 0)", "termination": "half a plane of Cr, with S at 0.53 Å beneath it as cut"}, "method": {"name": "r²SCAN on a slab, with HSE06 for the band edges that are marked so", "program": "dft", "known_error": "Magnets with a gap are untested, and on ten faces of other crystals ionisation energies were on average 0.8 eV too low in r²SCAN and 0.4 eV off in HSE06, and up to 1.7 and 1.1 too low."}, "notes": ["The slab was started in the crystal's magnetic order, and no other was tried at the face.", "The moments are sizes, for each element's outermost atoms, however deep those lie. Each is within a sphere whose radius is about 0.4 of its atom's shortest bond, so a change in that bond at the face changes the value by that alone.", "The cut leaves half of one plane on each side, and a face that ends in a whole plane can have very different values.", "The cut breaks 14.3 Cr–S (2.41 to 2.45 Å) and 9.5 Y–S (3.16 Å) bonds per nm², for the two new faces together.", "The slab's atoms weren't shaken in DFT, so any distortion that orders the orbitals at the face may have been missed. In our tests with a U on six faces whose ions have a choice of orbitals, shaking lowered two surface energies, by 12 and 23%.", "The slab is bare and stoichiometric. A learned potential (PET-OMat) chose its cut and starting positions, from which r²SCAN relaxed it, with its middle held. A reconstruction may have been missed.", "The remaining notes are on the crystal's structure and ground state.", "r²SCAN can choose the wrong magnetic order, or give one to a crystal that really has none."], "caution": "Some of these results are doubtful; see the notes after them.", "values": {"surface_energy_J_per_m2": 1.07, "ionisation_energy_eV": 5.5, "electron_affinity_eV": 4.63, "ionisation_energy_hse06_eV": 5.68, "electron_affinity_hse06_eV": 4.34, "gap_at_face_eV": 0.87, "tensile_surface_stress_averaged_over_directions_N_per_m": 0.2, "outer_atoms_move_out_from_slab_middle_A": {"Cr": -0.34}, "moment_within_spheres_of_topmost_atoms_μB": {"Cr": 2.56}, "their_moment_within_spheres_in_the_crystal_μB": {"Cr": 2.73}}, "structure": {"cell": {"a": 6.785, "b": 9.063, "c": 6.201}, "sites": [["Y", "4c", 0.1023, 0.25, 0.4594], ["Cr", "4a", 0, 0, 0], ["S", "4c", 0.4679, 0.25, 0.6268], ["S", "8d", 0.1876, 0.5582, 0.6778]], "relaxed_in": "r²SCAN", "starting_structure": "a calculated one from the Alexandria database", "slab": {"atoms": 60, "thickness_A": 27.2, "surface_cell": {"a": 6.2, "b": 6.79, "gamma": 90.0}}}, "ground_state": {"method": "r²SCAN", "program": "dft", "energy_above_hull_meV_per_atom": 19, "magnetic_order": "ferromagnetic", "kind_of_order_is_decided_in_this_method": false}, "notes_on_the_results": {"notes": ["Another cut of this face, which the learned potential puts about as low or lower, wasn't calculated to the end or failed a check.", "The remaining notes are on the crystal's structure and ground state.", "The magnetic order is undecided, since the lowest states are too close to rank with confidence.", "The gap depends on the order: in r²SCAN and on the same k-points, another state, with opposed spins and no net moment, has a gap that is 0.23 eV wider.", "Without a U, the gap in r²SCAN of a compound with moments on an open d shell can be several times too narrow."]}, "run_times": {"this_property": ["The learned potential PET-OMat, first guess at the structure, which DFT may not use (20 atoms): 11 s on 4 vCPUs (AMD EPYC).", "The learned potential PET-OMat, screening and relaxations of candidate slabs, 4 runs: from 94 s (at most 96 atoms, 1 face) to 5.0 min (at most 96 atoms, 13 faces) on 16 vCPUs, summing to 11 min.", "r²SCAN relaxation in a fixed cell, 8 runs (spin-polarised, cell with vacuum): from 47 s (40 atoms, 12 k-points, 5 steps) to 4.2 min (120 atoms, 6 k-points, 5 steps) on 16 vCPUs (AMD EPYC), summing to 18 min.", "r²SCAN single point, 18 runs (spin-polarised): from 7 s (20 atoms, 100 k-points) to 7.0 min (60 atoms, 72 k-points, cell with vacuum) on 16 vCPUs (AMD EPYC), summing to 30 min.", "r²SCAN single point with band energies, 5 runs (spin-polarised): from 14 s (20 atoms, 64 k-points, bands at 1 k-point) to 7.1 min (120 atoms, 12 k-points, bands at 14 k-points, cell with vacuum) on 16 vCPUs (AMD EPYC), summing to 18 min.", "r²SCAN single point with band energies (20 atoms, 24 k-points, bands at 1 k-point, spin-polarised): 19 s on 4 vCPUs (AMD EPYC).", "HSE06 single point with band energies, 2 runs (20 atoms, 24 k-points, bands at 4 k-points, spin-polarised): 34 to 39 s each on 16 vCPUs (AMD EPYC).", "PBEsol+U single point, 6 runs (20 atoms, 8 k-points, spin-polarised): 11 to 12 s each on 4 vCPUs (AMD EPYC), summing to 69 s.", "PBEsol+U search for the lowest filling of the orbitals (20 atoms, 8 k-points, spin-polarised, light settings): 9 s on 4 vCPUs (AMD EPYC).", "HSE06 single point, 4 runs (spin-polarised, cell with vacuum): from 2.6 min (40 atoms, 6 k-points) to 15 min (80 atoms, 4 k-points) on 16 vCPUs (AMD EPYC), summing to 31 min.", "Together these used 29 vCPU-hours.", "These runs were for 5 cuts of its faces together."]}}